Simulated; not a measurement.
{"formula": "La3CuSnSe7", "space_group": "P6_3", "property": "point defect", "of": {"defect": "La on Sn's site"}, "method": {"name": "HSE06 supercell at one k-point, with the atoms held where r²SCAN+rVV10 left them after a search in PBEsol, and corrected for its size", "program": "VASP 6.6.1, with our DFT code for the band gap and the permittivities, and pydefect 0.10.1 for the correction"}, "notes": ["Charges from +1 to −1 were calculated, in a supercell of 48 atoms whose images lie 10.7 Å apart. There, at one mean-value k-point, away from Γ, VASP relaxed eight defect structures with PBEsol, and then, with r²SCAN+rVV10, the best at each charge that the defect held. A relaxation stops, often at its first step in the second functional, once it is predicted to gain under 4 meV more in the first or 8 meV in the second, and that gain is counted. One that runs out of steps may have up to 50 meV left. The size correction (after Kumagai and Oba) uses a static permittivity of 15.6 to 19.4 by axis.", "Where La has a partly filled d or f shell, its levels are less sure, since its structures and spins come from semilocal functionals, and a hybrid too can misplace such a shell.", "Only the nearest neighbours are listed, so longer bonds may be left out.", "The remaining notes are on the crystal's structure and ground state.", "r²SCAN+rVV10 puts Cu's and Ag's filled d levels too high, so such a compound's gap is typically 0.6 to 1.1 eV too narrow, and can close."], "caution": "Some of these results are doubtful; see the notes after them.", "structure": {"cell": {"a": 10.719, "c": 6.313}, "sites": [["La", "6c", 0.1372, 0.3561, 0], ["Cu", "2a", 0, 0, 0.4624], ["Sn", "2b", "1/3", "2/3", 0.5805], ["Se", "2b", "1/3", "2/3", 0.1865], ["Se", "6c", 0.0858, 0.5702, 0.7452], ["Se", "6c", 0.099, 0.2532, 0.475]], "relaxed_in": "r²SCAN+rVV10", "starting_structure": "a calculated one from the Materials Project"}, "values": {"host_band_gap_eV": 2.18, "stable_charges": [0, -1], "transition_levels": [{"charges": "0/-1", "above_valence_band_eV": null, "below_conduction_band_eV": null}]}, "ground_state": {"method": "r²SCAN+rVV10", "program": "our DFT code", "energy_above_hull_meV_per_atom": 0, "magnetic_order": "none"}, "notes_on_the_results": {"notes": ["VASP then ran HSE06 on two of the defect's structures and on the perfect cell, with the atoms held. Those are the states that were stable in r²SCAN or might become so, with any other spin that lay lowest in PBEsol but that neither of the two could hold, and the hybrid hasn't tested any other charge. The valence-band top is the perfect cell's highest level, moved by r²SCAN's step from its k-point to the true top, and the gap of 2.2 eV is HSE06's by our DFT code. These values leave out spin–orbit coupling, which narrows the ground state's gap by 0.08 eV.", "A carrier is widely spread in the hybrid. In so small a cell its exchange with itself and the size correction then make its level too deep, so that isn't settled. In our tests such acceptors came out 0.15 to 0.35 eV deeper than measured.", "As the Fermi level rises through the gap, the defect's charge goes from 0 to −1. (0/−1) isn't settled, and came out 0.17 eV above the valence-band top and 2.01 eV below the conduction-band bottom. No positive state was found to be stable in the gap.", "Counting from the valence-band top, the study from r²SCAN+rVV10's energies, in the same gap, has (0/−1) shallow, about 0.046 eV from the valence-band top by a hydrogen-like model.", "At a charge of −1, it has 4 Se at 2.73 to 2.82 Å, where Sn had 4 Se at 2.49 to 2.54 Å. At a charge of 0, with one unpaired electron, it has 4 Se at 2.72 to 2.81 Å, where Sn had 4 Se at 2.49 to 2.54 Å.", "At a charge of 0 a carrier has a wide orbital, which in so small a cell gains up to 0.10 eV too much by exchange with itself, so it may be bound that much less."], "on_the_method": {"known_error": "This sort of defect wasn't checked systematically, but donors' levels deeper than 0.1 eV were 0.3 eV from measured ones on average, and anion vacancies' 0.5 eV."}}, "run_times": {"this_property": ["Our DFT code, r²SCAN single point, 2 runs (24 atoms): 25 s (36 k-points) and 38 s (96 k-points) on 4 vCPUs (Intel Xeon 6975P-C).", "Our DFT code, r²SCAN single point with band energies, 3 runs (24 atoms): from 46 s (45 k-points, bands at 4 k-points) to 82 s (36 k-points, bands at 38 k-points) on 4 vCPUs (AMD EPYC), summing to 3.1 min.", "Our DFT code, HSE06 single point with band energies (24 atoms, 36 k-points, bands at 3 k-points): 8.8 min on 32 vCPUs (AMD EPYC).", "Our DFT code, r²SCAN DFPT Γ-point phonons, permittivity and Born charges with their ground state (24 atoms, 45 k-points, further k-points of its own for the field's response): 54 min on 4 vCPUs (AMD EPYC 7R43).", "pydefect, finite-size charge corrections, 11 runs: 3 s each on 4 vCPUs (AMD EPYC), summing to 33 s.", "Its runs, timed or not, include those on the perfect crystal, and the semilocal search for the defect's structures."]}}